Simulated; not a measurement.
{"formula": "Sc4GeTeSe2", "space_group": "P2/m", "property": "Bader charges", "method": {"name": "r²SCAN, with Bader's analysis of the density", "program": "our DFT code", "known_error": "In our tests on over 100 crystals, our DFT code's and VASP's mean charges of an element differed by 0.01 e in the median, and by about 0.3 e at most, in perchlorates, where our DFT code's match a calculation with all the electrons."}, "notes": ["Sites are numbered by element in the order of the structure's list, and are given only where an element's atoms differ by 0.05 e or more.", "A Bader charge is not an oxidation state: in a salt it's usually smaller, and in an alloy it also counts how the atoms share the space.", "Our own script averages the atoms' charges, and gives any maximum of the density on a bond between two like atoms of a non-metal or metalloid to those atoms.", "Electrons between the atoms, as in an electride, count as an atom's unless the density has a maximum there.", "The values leave out spin–orbit coupling."], "structure": {"cell": {"a": 6.821, "b": 3.934, "c": 6.917, "beta": 109.28}, "sites": [["Sc", "2m", 0.2591, 0, 0.7789], ["Sc", "2n", 0.2431, 0.5, 0.229], ["Ge", "1a", 0, 0, 0], ["Te", "1f", 0, 0.5, 0.5], ["Se", "1e", 0.5, 0.5, 0], ["Se", "1g", 0.5, 0, 0.5]], "relaxed_in": "r²SCAN", "starting_structure": "a calculated one from the Alexandria database"}, "values": {"mean_charges_e": {"Sc": 1.59, "Ge": -1.98, "Te": -1.37, "Se": -1.51}, "charges_of_unlike_sites_e": {"Se1": -1.58, "Se2": -1.44}, "mean_basin_volumes_Å3": {"Sc": 11.8, "Ge": 31.4, "Te": 35.4, "Se": 30.6}}, "ground_state": {"method": "r²SCAN", "program": "our DFT code", "energy_above_hull_meV_per_atom": 37, "magnetic_order": "none"}, "run_times": {"this_property": ["Our DFT code, r²SCAN single point with Bader charges (8 atoms, 490 k-points): 12 s on 16 vCPUs (AMD EPYC)."]}}